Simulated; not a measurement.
{"property": "hyperfine couplings of a paramagnetic defect, as ESR and ENDOR would see them", "host": "bixbyite Y₂O₃", "formula": "Y2O3", "defect": "F on a site of O next to Hf on a site of Y", "symbol": "F_O–Hf_Y", "charge": -2, "spin_S": "1", "lies_on": "site 2 of Y's 2 kinds (6 O at a mean 2.28 Å in the crystal)", "method": "Every coupling is calculated by DFT, and not measured, in the plane-wave PAW program VASP 6.6.1 (a patched build), with the tensors as in Szász, Hornos, Marsman and Gali (Phys. Rev. B 88, 075202). Each is under its method's name: the screened hybrid HSE06; DD-PBE0, an unscreened hybrid with a share of 1/ε∞ = 0.267 of exact exchange (with ε∞ from r²SCAN in our DFT code); the meta-GGA r²SCAN; or the GGA PBEsol. With less exact exchange a trapped carrier tends to spread further. The cell has 160 sites, on r²SCAN's lattice from our DFT code, with the Γ point alone, a cutoff of 400 eV and the PAW files F, Hf_sv, O and Y_sv. The starting structure and the spin came from an earlier search over sites, shapes and spins, in r²SCAN and HSE06 in our DFT code. HSE06 relaxed it at that spin, aiming at forces under 0.05 eV/Å. Each method was then made self-consistent at that one structure and spin, from HSE06's orbitals. The contact term includes VASP's perturbative term for the core's polarisation at F and O, which VASP finds with a GGA's potential in every method. It leaves out the frozen core's polarisation at Hf and Y. No quadrupole coupling is given for Hf, as the field gradient there depends too much on the PAW file or on spin–orbit coupling. No zero-field splitting is given, since this method can't give one for spins on heavier atoms or on separate anions. The calculation is scalar-relativistic, with no spin–orbit coupling, and so has no g shift and no orbital term. It has no vibrations either. Nuclear spins, moments and abundances are from EasySpin's table, after Stone (IAEA INDC(NDS)-0658 and 0650).", "lab_check": "Couplings of a host's own d metal, or of a guest like it, with spin in its d shell are hardly checked, and may be as poor as those of other transition metals. For transition-metal guests' own nuclei, the method missed its check against 28 measured couplings: HSE06's median error in a coupling's size was 39%, with 8 within 30%. DD-PBE0's was 39%, r²SCAN's 51% and PBEsol's 48%. Even the 16 d³ and d⁵ ions of V to Fe, which have little orbital moment, were all too small in size in HSE06, by 30 to 57%. The 5 d⁷ and d⁸ ions of Co, Ni and Cu, whose orbital term is left out, were all too large, by 15 to 216%. For nuclei other than transition-metal guests' own, the method passed its check against 73 measured couplings of 45 centres: HSE06's median error in a coupling's size was 7%, with 65 within 30%. DD-PBE0's was 7%, r²SCAN's 10% and PBEsol's 19%. HSE06's median error in 16 measured quadrupole couplings' sizes was 8%, and 58 of 71 centres had the point group of their source's model. Signs weren't checked, and many of the measured values were read from abstracts or from others' tables. Another 8 measured centres have no finished calculation.", "known_error": "In tests in HSE06 on a few centres, the largest coupling of the atom with the most spin changed by up to 7% in a cell twice as large (5 centres, in SiC, AlN, Si₃N₄ and HfO₂), by up to 3% with a higher cutoff and finer grids (9 centres), and by under 1% when relaxed further (10). In the first two of those tests, weaker couplings changed by up to 11% and 6%. All of those were at the Γ point. For five more centres in smaller cells of InGaZnO₄, In₂O₃ and ZnO, three of them at a mean-value point, the higher cutoff and finer grids changed none by over 4%. In narrower gaps the spin reaches further, and the errors are larger: for Se⁺ in Si, in PBEsol, 512 sites on a mesh changed the nearest Si's coupling by about 20%, and a weaker one by over a factor of two. Each PAW file was tested on a few small radicals or free ions, against all-electron X2C in PySCF in the same functional, with the coupling's operator by our own code. Each isotope below has VASP's error in a for the worst test with s-like spin, and for the worst with pure p or d spin, whose a comes from polarisation alone, where there was such a test. Those errors are percentages of the all-electron HSE06 value, and a positive one lies on the side away from zero. With p or d spin, much of r²SCAN's and PBEsol's difference from HSE06 in a is this error in the core's treatment, so b and the atoms' spins compare the functionals more fairly. The field gradients weren't tested in that way. Quadrupole couplings of B, Zn, Ga, Ge and In may be somewhat off. Searching 61 defects again, with three times the random moves, found a lower state at 7 of their 183 stable charges (4%).", "definitions": "Couplings are for H = S·A·I, with the state's whole spin S, and include the sign of the isotope's magnetic moment. The isotropic part a is the contact term. The axial part b is half of the dipolar principal value of largest size, so an axial tensor has a + 2b along its axis and a − b across it. At g = 2, 28.0 MHz splits a line by 1 mT. Vzz is the electric field gradient's principal value of largest size, and η is |Vxx − Vyy|/|Vzz|. In the methods other than HSE06, b and Vzz are from the principal values whose axes lie nearest to HSE06's. An atom's spin is the net spin, in electrons, of all the space that is nearer to it than to any other atom, so a vacancy's is shared among its neighbours. The parts by angular momentum are those within its PAW sphere, which misses much of a diffuse orbital and can take in some of a neighbour's. Places are in Å from the defect's middle. They and the axes are in the Cartesian frame of the primitive cell below. A small v is a vacancy.", "notes": ["Another state, with S = 0, was relaxed too, and in HSE06 lies 0.10 eV above this one.", "Spin lies in the d shell of Y. Except in high-spin d⁵ and octahedral d³, the missing orbital term can change its couplings by up to a factor of three, or even their sign."], "structure_in_HSE06": {"in_words": "One F lies between the sites, with 4 Y at 2.28 to 2.43 Å and 5 O at 2.56 to 2.65 Å. One Hf lies on a 6-fold site of Y, with 5 O at 2.09 to 2.24 Å. A 4-fold site of O is empty, 2.35 Å from the F and 2.51 Å from the Hf. Those two atoms are 4.51 Å apart.", "atoms_as_element_x_y_z_spin": ["F 0.55 -2.15 -0.36 0.02", "Hf -1.05 1.95 0.65 0.14", "O -1.84 0.65 2.09 0.07", "O 0.13 2.90 2.09 0.05", "O -2.21 3.39 -0.38 0.06", "O -2.26 0.63 -0.64 0.00", "O 0.48 3.01 -0.60 0.04", "Y 2.09 -0.90 0.85 0.05", "Y -0.82 -0.95 -1.72 0.04", "Y 1.67 1.56 -1.86 0.21", "Y -0.81 -3.42 1.16 0.00", "Y 1.72 -3.78 -1.73 0.00", "O 0.55 -1.88 2.19 0.00", "O 3.09 -2.25 -0.78 0.00", "O 0.62 -2.27 -2.96 0.00", "O -2.07 -2.35 -0.39 0.00", "O 0.12 -4.76 -0.40 0.00", "O 3.31 0.64 -0.40 0.02", "O 0.11 0.52 -3.12 0.07"]}, "spin_on_all_atoms_by_element": {"HSE06": {"F": 0.02, "Hf": 0.14, "O": 0.72, "Y": 1.12}, "DD-PBE0": {"F": 0.02, "Hf": 0.14, "O": 0.73, "Y": 1.11}, "r²SCAN": {"F": 0.03, "Hf": 0.12, "O": 0.72, "Y": 1.14}, "PBEsol": {"F": 0.02, "Hf": 0.15, "O": 0.72, "Y": 1.11}}, "isotopes": {"¹⁹F": {"I": "1/2", "γ/2π_MHz/T": 40.078, "natural_abundance_percent": 100.0, "tests_on_radicals": {"with s-like spin": {"all_electron_a_in_HSE06_MHz": 999, "VASP's_error_percent": {"HSE06": -1, "r²SCAN": 7, "PBEsol": 0}}, "with pure p spin": {"all_electron_a_in_HSE06_MHz": 153, "VASP's_error_percent": {"HSE06": 32, "r²SCAN": 205, "PBEsol": 59}}, "VASP's_error_in_b_in_HSE06_percent": 1}}, "¹⁷⁷Hf": {"I": "7/2", "γ/2π_MHz/T": 1.728, "Q_barn": 3.37, "natural_abundance_percent": 18.6, "tests_on_radicals": {"with pure d spin": "none", "with s-like spin": {"all_electron_a_in_HSE06_MHz": 511, "VASP's_error_percent": {"HSE06": 10, "r²SCAN": 10, "PBEsol": 12}}, "VASP's_error_in_b_in_HSE06_percent": -7}}, "⁸⁹Y": {"I": "1/2", "γ/2π_MHz/T": -2.095, "natural_abundance_percent": 100.0, "tests_on_radicals": {"with pure d spin": "none", "with s-like spin": {"all_electron_a_in_HSE06_MHz": -782, "VASP's_error_percent": {"HSE06": 3, "r²SCAN": 4, "PBEsol": 3}}, "VASP's_error_in_b_in_HSE06_percent": 8}}, "¹⁷O": {"I": "5/2", "γ/2π_MHz/T": -5.774, "Q_barn": -0.0256, "natural_abundance_percent": 0.038, "tests_on_radicals": {"with s-like spin": {"all_electron_a_in_HSE06_MHz": -275, "VASP's_error_percent": {"HSE06": 3, "r²SCAN": 15, "PBEsol": 6}}, "with pure p spin": {"all_electron_a_in_HSE06_MHz": -58.8, "VASP's_error_percent": {"HSE06": 5, "r²SCAN": 69, "PBEsol": 19}}, "VASP's_error_in_b_in_HSE06_percent": 2}}}, "about_the_shells": "No symmetry was imposed on the runs. The approximate point group has those of the crystal's operations that keep the nearby atoms within 0.07 Å (0.2 Å in a flexible network, if its bonds match), and the main spins and their couplings within 15%, in HSE06 or on a mesh if one was run. Spins and tensors are averaged over it, since the supercell and its k-point often have less symmetry than the defect. Where they split like nuclei by more than that, the group found is too low. A shell is the nuclei of one element that lie about as far from the defect's middle and whose principal values match within about 5% of the largest, by symmetry or by chance. Its values are their mean, and its place, neighbours and axis are those of one of them. Only the defect's own atoms, those with the most spin and the most strongly coupled are given, and none that lies nearly as close to the defect's image in the next cell. The values are for one frozen structure, whose spin can be gathered on fewer atoms than ESR finds. A real centre that hops or tunnels between like distortions shows their average, and one on another of the host's sites may differ.", "approximate_point_group": "C1", "shells": [{"nucleus": "¹⁹F", "count": 1, "role": "the defect's own", "place_Å": "0.55 -2.15 -0.36", "from_the_nearest_atom_with_the_most_spin_Å": 4.16, "neighbours": "4 Y at 2.28 to 2.43 Å and 3 O at 2.56 to 2.61 Å", "spin_on_each_atom": {"HSE06": 0.023, "DD-PBE0": 0.022, "r²SCAN": 0.028, "PBEsol": 0.022}, "spin_in_its_sphere_in_HSE06": {"p": 0.002}, "isotropic_a_MHz": {"HSE06": 19.7, "DD-PBE0": 19.9, "r²SCAN": 26.3, "PBEsol": 15.2}, "core's_part_of_a_in_HSE06_MHz": -1.73, "axial_b_MHz": {"HSE06": 3.82, "DD-PBE0": 3.84, "r²SCAN": 5.29, "PBEsol": 3.49}, "principal_values_in_HSE06_MHz": [27.3, 16.4, 15.4], "axis_of_b_in_HSE06": "0.12 0.99 -0.09"}, {"nucleus": "¹⁷⁷Hf", "count": 1, "role": "the defect's own", "place_Å": "-1.05 1.95 0.65", "from_the_nearest_atom_with_the_most_spin_Å": 3.72, "neighbours": "5 O at 2.09 to 2.24 Å", "spin_on_each_atom": {"HSE06": 0.136, "DD-PBE0": 0.136, "r²SCAN": 0.115, "PBEsol": 0.148}, "spin_in_its_sphere_in_HSE06": {"p": 0.004, "d": 0.058}, "isotropic_a_MHz": {"HSE06": -8.38, "DD-PBE0": -8.96, "r²SCAN": -17.2, "PBEsol": -0.5}, "axial_b_MHz": {"HSE06": 4.1, "DD-PBE0": 4.15, "r²SCAN": 3.81, "PBEsol": 4.19}, "principal_values_in_HSE06_MHz": [-13.4, -11.5, -0.17], "axis_of_b_in_HSE06": "0.72 -0.51 -0.47"}, {"nucleus": "⁸⁹Y", "count": 1, "role": "the one with the most spin in HSE06", "place_Å": "1.67 1.56 -1.86", "neighbours": "5 O at 2.23 to 2.38 Å", "spin_on_each_atom": {"HSE06": 0.211, "DD-PBE0": 0.21, "r²SCAN": 0.223, "PBEsol": 0.199}, "spin_in_its_sphere_in_HSE06": {"s": 0.01, "p": 0.039, "d": 0.09, "f": 0.005}, "isotropic_a_MHz": {"HSE06": -22.1, "DD-PBE0": -22.4, "r²SCAN": -22.5, "PBEsol": -19.9}, "axial_b_MHz": {"HSE06": -1.92, "DD-PBE0": -1.94, "r²SCAN": -2.18, "PBEsol": -1.92}, "principal_values_in_HSE06_MHz": [-26.0, -21.3, -19.2], "axis_of_b_in_HSE06": "0.21 -0.66 0.72"}, {"nucleus": "⁸⁹Y", "count": 1, "place_Å": "-0.80 4.38 -1.90", "from_the_nearest_atom_with_the_most_spin_Å": 3.75, "neighbours": "6 O at 2.28 to 2.35 Å", "spin_on_each_atom": {"HSE06": 0.166, "DD-PBE0": 0.165, "r²SCAN": 0.167, "PBEsol": 0.163}, "spin_in_its_sphere_in_HSE06": {"s": 0.01, "p": 0.02, "d": 0.087, "f": 0.003}, "isotropic_a_MHz": {"HSE06": -20.6, "DD-PBE0": -20.6, "r²SCAN": -19.1, "PBEsol": -22.1}, "axial_b_MHz": {"HSE06": -1.05, "DD-PBE0": -1.08, "r²SCAN": -1.04, "PBEsol": -1.02}, "principal_values_in_HSE06_MHz": [-22.7, -19.6, -19.4], "axis_of_b_in_HSE06": "0.63 -0.54 -0.57"}, {"nucleus": "⁸⁹Y", "count": 1, "place_Å": "-0.80 1.87 -4.72", "from_the_nearest_atom_with_the_most_spin_Å": 3.8, "neighbours": "6 O at 2.23 to 2.39 Å", "spin_on_each_atom": {"HSE06": 0.14, "DD-PBE0": 0.14, "r²SCAN": 0.138, "PBEsol": 0.132}, "spin_in_its_sphere_in_HSE06": {"s": 0.006, "p": 0.022, "d": 0.065, "f": 0.004}, "isotropic_a_MHz": {"HSE06": -11.5, "DD-PBE0": -11.7, "r²SCAN": -10.0, "PBEsol": -11.5}, "axial_b_MHz": {"HSE06": -1.45, "DD-PBE0": -1.48, "r²SCAN": -1.54, "PBEsol": -1.35}, "principal_values_in_HSE06_MHz": [-14.4, -10.3, -9.8], "axis_of_b_in_HSE06": "0.70 0.51 0.50"}, {"nucleus": "⁸⁹Y", "count": 1, "place_Å": "2.06 4.39 -4.36", "from_the_nearest_atom_with_the_most_spin_Å": 3.79, "neighbours": "6 O at 2.24 to 2.39 Å", "spin_on_each_atom": {"HSE06": 0.137, "DD-PBE0": 0.137, "r²SCAN": 0.134, "PBEsol": 0.128}, "spin_in_its_sphere_in_HSE06": {"s": 0.005, "p": 0.022, "d": 0.062, "f": 0.005}, "isotropic_a_MHz": {"HSE06": -11.1, "DD-PBE0": -11.3, "r²SCAN": -9.6, "PBEsol": -11.3}, "axial_b_MHz": {"HSE06": -1.5, "DD-PBE0": -1.52, "r²SCAN": -1.59, "PBEsol": -1.4}, "principal_values_in_HSE06_MHz": [-14.1, -9.88, -9.34], "axis_of_b_in_HSE06": "0.51 0.69 -0.52"}, {"nucleus": "⁸⁹Y", "count": 1, "place_Å": "2.09 -0.90 0.85", "from_the_nearest_atom_with_the_most_spin_Å": 3.69, "neighbours": "5 O at 2.26 to 2.34 Å and 1 F at 2.32 Å", "spin_on_each_atom": {"HSE06": 0.048, "DD-PBE0": 0.047, "r²SCAN": 0.054, "PBEsol": 0.056}, "spin_in_its_sphere_in_HSE06": {"s": 0.005, "p": 0.012, "d": 0.016, "f": 0.001}, "isotropic_a_MHz": {"HSE06": -10.8, "DD-PBE0": -10.7, "r²SCAN": -12.3, "PBEsol": -11.3}, "axial_b_MHz": {"HSE06": -0.81, "DD-PBE0": -0.81, "r²SCAN": -1.05, "PBEsol": -0.91}, "principal_values_in_HSE06_MHz": [-12.4, -10.2, -9.75], "axis_of_b_in_HSE06": "0.66 -0.56 0.50"}, {"nucleus": "¹⁷O", "count": 1, "place_Å": "3.03 3.08 -2.75", "from_the_nearest_atom_with_the_most_spin_Å": 2.23, "neighbours": "4 Y at 2.21 to 2.32 Å", "spin_on_each_atom": {"HSE06": 0.069, "DD-PBE0": 0.069, "r²SCAN": 0.068, "PBEsol": 0.062}, "spin_in_its_sphere_in_HSE06": {"s": 0.002, "p": 0.015}, "isotropic_a_MHz": {"HSE06": -8.09, "DD-PBE0": -8.36, "r²SCAN": -9.38, "PBEsol": -5.88}, "core's_part_of_a_in_HSE06_MHz": 1.19, "axial_b_MHz": {"HSE06": -1.86, "DD-PBE0": -1.91, "r²SCAN": -2.06, "PBEsol": -1.56}, "principal_values_in_HSE06_MHz": [-11.8, -6.43, -6.03], "axis_of_b_in_HSE06": "0.97 0.11 0.22", "quadrupole_coupling_eQVzz/h_MHz": {"HSE06": 0.94, "DD-PBE0": 0.96, "r²SCAN": 0.99, "PBEsol": 0.9}, "η_in_HSE06": 0.8}], "agreement_between_methods": {"about": "Each is against HSE06. The overlap is 1 − Σ|s − s′|/Σ(|s| + |s′|) over all atoms, and is 1 where their spins are the same. The counts and the mean are over the shells above that have a principal value of 5 MHz or more in HSE06, and the mean is of the changes' sizes, in the principal value whose axis lies nearest to that of HSE06's largest. DD-PBE0 has nearly HSE06's share of exact exchange in this host, so their agreement is little test.", "DD-PBE0": {"overlap_of_the_atoms'_spins": 1.0, "shells_with_the_same_sign_of_a": "8 of 8", "same_strongest_shell": true, "mean_change_in_the_largest_principal_value_percent": 2}, "r²SCAN": {"overlap_of_the_atoms'_spins": 0.97, "shells_with_the_same_sign_of_a": "8 of 8", "same_strongest_shell": true, "mean_change_in_the_largest_principal_value_percent": 19}, "PBEsol": {"overlap_of_the_atoms'_spins": 0.95, "shells_with_the_same_sign_of_a": "8 of 8", "same_strongest_shell": false, "mean_change_in_the_largest_principal_value_percent": 15}}, "host_crystal": {"space_group": "Ia-3", "primitive_cell_Å": ["5.3045 5.3045 5.3045", "5.3045 -5.3045 -5.3045", "-5.3045 5.3045 -5.3045"], "supercell_matrix": [[-1, 1, 0], [0, -1, 1], [1, 2, 1]], "nearest_image_Å": 15}, "run_times": ["a rough start in PBEsol or PBEsol+U, an HSE06 relaxation, and the couplings in HSE06 and then in the three other methods, in VASP (160 atoms): 11,921 s on 32 vCPUs (AMD EPYC).", "a rough start in PBEsol or PBEsol+U and an HSE06 relaxation of the other state, in VASP (160 atoms): 3,484 s on 32 vCPUs (Intel Xeon)."]}